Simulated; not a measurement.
{"formula": "Mg2Cu3Au4", "space_group": "C2/m", "property": "electric field gradients and quadrupole couplings", "method": {"name": "r²SCAN", "program": "our DFT code", "known_error": "These runs use's own PAW data, which differ from the ground state's."}, "notes": ["The gradients are for atoms at rest. Vzz is the tensor's principal value of largest size. A coupling is the size of eQVzz/h, for the isotope's tabulated quadrupole moment Q (Stone, IAEA, INDC(NDS)-0833, 2021). A site's number counts its element's sites in the structure's order.", "Spin–orbit coupling is left out, which can move the gradients at and beside Au. In our tests it moved some heavy elements' by next to nothing, and Bi's in Bi₂Se₃ by over half.", "At Mg, Cu1 and Cu2, a coarser mesh of k-points may change the gradient by up to a quarter, or by 0.04 × 10²¹ V/m² where it is small."], "caution": "Some of these results are doubtful; see the notes after them.", "values": {"sites": {"Mg": {"Vzz_1e21_V_per_m2": 0.65, "asymmetry": 0.14, "isotope": "25Mg", "quadrupole_coupling_size_MHz": 3.11, "highest_NQR_line_MHz": 0.928}, "Cu1": {"Vzz_1e21_V_per_m2": -2.0, "asymmetry": 0.23, "isotope": "63Cu", "quadrupole_coupling_size_MHz": 10.6, "highest_NQR_line_MHz": 5.36}, "Cu2": {"Vzz_1e21_V_per_m2": 1.23, "asymmetry": 0.93, "isotope": "63Cu", "quadrupole_coupling_size_MHz": 6.53, "highest_NQR_line_MHz": 3.7}, "Au1": {"Vzz_1e21_V_per_m2": -5.95, "asymmetry": 0.7, "Vzz_axis": "at 58° to its shortest bond (to Cu)", "isotope": "197Au", "quadrupole_coupling_size_MHz": 78.7, "highest_NQR_line_MHz": 42.5}, "Au2": {"Vzz_1e21_V_per_m2": 10.4, "asymmetry": 0.08, "Vzz_axis": "at 47° to its shortest bond (to Cu)", "isotope": "197Au", "quadrupole_coupling_size_MHz": 138, "highest_NQR_line_MHz": 68.9}}}, "structure": {"cell": {"a": 8.622, "b": 4.045, "c": 8.298, "beta": 107.05}, "sites": [["Mg", "4i", 0.3176, 0, 0.7702], ["Cu", "2a", 0, 0, 0], ["Cu", "4i", 0.3466, 0, 0.4497], ["Au", "4i", 0.0237, 0, 0.3384], ["Au", "4i", 0.3408, 0, 0.112]], "relaxed_in": "r²SCAN", "starting_structure": "a calculated one from the Alexandria database"}, "ground_state": {"method": "r²SCAN", "program": "our DFT code", "energy_above_hull_meV_per_atom": 39, "magnetic_order": "none"}, "repeats": [{"of": "a calculation of field gradients", "report": ["Electric field gradients at Au, by VASP in r²SCAN, for the crystal at rest. Vzz is the tensor's principal value of largest size, in 10²¹ V/m², and η its asymmetry. C_Q is the size of eQVzz/h, for ¹⁹⁷Au, which has spin 3/2 and Q = +547 mb. Every atom is held where it was in our DFT code's calculation of the field gradients.", "Au1: Vzz = −5.85 at 57° to its shortest bond (to Cu) and η = 0.74, so ¹⁹⁷Au has C_Q = 77.4 MHz and its NQR line at 42.1 MHz.", "Au2: Vzz = +10.6 at 47° to its shortest bond (to Cu) and η = 0.09, so ¹⁹⁷Au has C_Q = 140 MHz and its NQR line at 70.1 MHz.", "Of these sites Au2 counts, since its gradient is the largest.", "Vzz at other sites: Mg +0.68, Cu1 −1.92, Cu2 −1.18 (with η = 0.99, so of unsure sign).", "Spin–orbit coupling is left out, which can move the gradients at and beside Au.", "The number of sites follows from the structure, which the repeat holds, so it isn't checked.", "In our repeats of about 150 crystals, VASP's gradients of over 10²¹ V/m² at Os to Hg differed in size from those of our DFT code by a median 19%, and were the larger four times in five."]}], "notes_on_the_results": {"notes": ["By Löwdin's projections in our DFT code, Au1's d orbitals hold 9.78 electrons, and dxy + dx²−y² − (dxz + dyz)/2 − dz² is +0.01, with z along the axis of Vzz; Au2's d orbitals hold 9.79 electrons, and dxy + dx²−y² − (dxz + dyz)/2 − dz² is −0.02, with z along the axis of Vzz. These counts move charge from anions to cations, so they compare only between sites with like neighbours, and to about 0.03 electron. A positive imbalance makes Vzz more positive, but uneven p orbitals, which aren't counted, often outweigh it.", "The gradient at Au1 and Au2 is less sure than the known error says. Those of linear gold(I) were 11 to 38% too small, and those of square-planar gold(III) up to 1.9 mm/s off, most of all where the measured one is near zero.", "Where the asymmetry is near 1, Vzz's sign and axis say little."]}, "run_times": {"this_property": ["Our DFT code, r²SCAN single point with electric field gradients (9 atoms, 2,800 k-points): 71 s on 16 vCPUs (Intel Xeon).", "Our DFT code, r²SCAN single point with electric field gradients on a coarser k-mesh as a check (9 atoms, 1,512 k-points): 2.9 min on 4 vCPUs (Intel Xeon).", "Our DFT code, r²SCAN single point (9 atoms, 675 k-points): 17 s on 16 vCPUs (AMD EPYC).", "Together these used 35 vCPU-minutes."]}}